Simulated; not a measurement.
{"film": "amorphous InGaZnO₄", "defect": "an oxygen vacancy", "method": "Plane-wave PAW DFT in VASP 6.6.1, with the potentials In_d, Ga_d_GW, Zn, O and H, at 450 eV, in a periodic amorphous cell of about 72 metal atoms, made self-consistent at the one k-point (¼, ¼, ¼). Each run begins with a rough one in PBEsol, which in a charged cell gives a BRMIX warning, as it starts from neutral atoms. Every run is a single point at a structure that r²SCAN relaxed in our DFT code, in a cell that a learned potential had quenched. A defect's structure is a minimum from a search about one site. It needn't be the lowest there, nor its charge the stable one. The cell has one defect for about 100 O, and a uniform background cancels any charge. Its O are matched to the perfect film's by the least movement, which also names any vacant site, and a distance from the defect is from the nearest of that site and its H. r²SCAN and LAK are meta-GGAs, and HSE06 is a screened hybrid. A quadrupole coupling, as NMR sees it, is C_Q = eQV_zz/h, where V_zz is the largest principal value in size of the electric field gradient at the nucleus, with the atoms at rest and no spin. η is that tensor's asymmetry, from 0 to 1, and near 1 the sign of C_Q means little. Q is 2.85783 for ²H, −25.58 for ¹⁷O, 772 for ¹¹⁵In, 107 for ⁷¹Ga and 122 for ⁶⁷Zn, in mb (Pyykkö, Mol. Phys. 116, 1328, 2018), the last good to 8%. The cores are frozen, so their polarisation is left out. The atoms described are any H, any hydroxyl's O, the nearest metal to any H on metal and, where electrons are trapped, the nearby metal or pair of metals whose spheres gain most s electrons in r²SCAN. Beside an H, those must also match the metals that hold the electrons in our DFT code. If that leaves no O or no metal, the most changed one is added, which is that within 4 Å whose 1s level the defect moves most, up or down. In, Ga and Zn count as bonded to O within 2.65, 2.35 and 2.5 Å, and to H within 2.45, 2.2 and 2.25, and H to O within 1.3.", "film's_making": "The film is modelled by 8 cubic, periodic and stoichiometric cells of 168 atoms, with no surface and no hydrogen of their own. A learned potential cooled each from a melt, at 10 K/ps from 1,900 to 700 K, at no pressure. r²SCAN relaxed the cells to zero pressure, though a cube keeps a shear stress of about 1 GPa, and aged them: it put a vacancy (neutral, and +2) or a proton at each O, or a hydride beside each metal atom, relaxed, undid that and relaxed again, and kept any form that was over 0.04 eV lower with no O–O or metal–metal bond. A wider search can still find lower ones. A sputtered or ALD film isn't made so, and its structure may differ.", "known_errors": "Against PySCF's r²SCAN with all electrons in 11 small molecules, the gradients at In, Ga and Zn were on average 10 to 12% too small with the usual potentials, and 2 to 4% with semicore ones, which free the next s and p shells. With either they were about 4% too small at O, and 3% too large at H. In four cells of amorphous InGaZnO₄, semicore potentials raised In's by 10%, Ga's by 9% and Zn's by 4%. No value here is corrected for that. In five defects' cells with the usual potentials, a cutoff of 600 eV or four k-points moved an element's in r²SCAN by under 1% on average. No larger cell was tried, and no second code has repeated a film.", "lab_check": "Against seven measured couplings of Zn, Ga and O in crystalline oxides and hydroxides, r²SCAN's median miss was 20%, which misses our bar of 15%, LAK's 20% and HSE06's 18%. r²SCAN's were 20 to 26% too small at three Ga, 43% at the one Zn, and up to 17% too large at three O. With semicore potentials, which we tried afterwards, its median miss was 18%. We found none at In or H, or in a film.", "series": "Quadrupole couplings: oxygen vacancies in amorphous InGaZnO₄", "cell": {"name": "cell 7, site 153", "atoms_with_no_defect": "In24 Ga24 Zn24 O96", "side_Å": 12.85, "film's_density_g/cm³": 5.84}, "charge": "+2", "metals_about_the_vacant_site_in_the_perfect_film": "InGaZn", "atoms_within_4_Å_of_the_defect_or_described_below,_by_their_numbers_in_this_cell,_xyz_in_Å": "the vacant site: 0.00 0.00 0.00; O 160: -0.93 0.60 1.60; In 3: -0.16 -1.40 1.55; Zn 62: -0.58 -1.37 -1.64; Ga 34: -0.76 2.15 0.61; O 148: 1.24 -1.74 -1.37; O 112: -1.08 -2.33 -0.06; O 91: 0.75 2.61 -0.36; Zn 70: 2.49 -0.35 -1.47; Zn 71: 2.12 1.89 0.83; O 97: 1.88 -1.41 1.83; O 81: -2.08 2.32 -0.61; O 128: 1.22 0.74 -2.89; O 138: -1.68 -0.53 -2.87; O 130: 3.34 0.85 -0.21; O 100: 1.84 1.51 2.63; O 74: -2.31 -1.59 2.19; Ga 30: -2.89 -2.21 0.38; Zn 65: 1.35 2.60 -2.25; O 86: -3.64 -0.71 -0.55; In 22: -2.81 0.45 2.74; O 154: -0.51 3.33 2.07; Ga 35: -3.35 0.64 -2.05", "nuclei": [{"nucleus": "¹⁷O of atom 148", "is": "the most changed O within 4 Å", "neighbours_(and_how_many_O_each_metal_has)": "Zn at 1.87 Å (4 O), Zn at 1.87 Å (3 O), In at 2.05 Å (5 O)", "from_the_defect_Å": 2.54, "in_the_perfect_film": "Zn at 1.88 Å (4 O), Zn at 1.90 Å (4 O), In at 2.00 Å (5 O)", "moved_from_there_Å": 0.52, "in_the_perfect_film_in_r²SCAN": {"C_Q_MHz": 4.96, "η": 0.11}, "C_Q_MHz": {"r²SCAN": 5.2, "LAK": 4.9, "HSE06": 5.39}, "η": {"r²SCAN": 0.26, "LAK": 0.25, "HSE06": 0.28}}, {"nucleus": "⁶⁷Zn of atom 62", "is": "the most changed metal within 4 Å", "neighbours": "O at 1.86, 1.87 and 1.92 Å; nearest metal Zn at 3.08 Å", "from_the_defect_Å": 2.21, "in_the_perfect_film": "O at 1.90, 1.99, 2.00 and 2.08 Å; nearest metal In at 3.04 Å", "moved_from_there_Å": 0.25, "in_the_perfect_film_in_r²SCAN": {"C_Q_MHz": 17.3, "η": 0.62}, "C_Q_MHz": {"r²SCAN": 57.5, "LAK": 58.3, "HSE06": 58.0}, "η": {"r²SCAN": 0.36, "LAK": 0.35, "HSE06": 0.41}}], "other_atoms_within_4_Å": {"columns": "the atom (and its neighbours), its distance from the defect in Å, C_Q in MHz in the perfect film in r²SCAN, the same here in r²SCAN, LAK and HSE06, and η here in r²SCAN", "rows": ["O 160 (In2Ga, was In2GaZn) 1.95 -2.62 6.12 5.73 6.38 0.09", "In 3 (5 O) 2.10 289 -218 -216 -230 0.40", "Ga 34 (4 O) 2.36 -12.6 21.5 21.5 22.2 0.49", "O 112 (InGaZn, was InGaZn2) 2.57 -2.13 2.26 2.07 2.40 0.68", "O 91 (GaZn3) 2.74 -2.74 -3.19 -3.04 -3.31 0.26", "Zn 70 (4 O) 2.91 30.7 34.8 35.2 35.5 0.56", "Zn 71 (4 O) 2.95 18.9 22.8 23.3 23.4 0.76", "O 97 (InGaZn, was InGaZn2) 2.98 3.22 5.10 4.84 5.27 0.67", "O 81 (In2Ga, was In2Ga2) 3.17 3.33 -2.91 -2.74 -3.02 0.74", "O 128 (InGaZn2) 3.22 3.11 2.68 2.55 2.77 0.35", "O 138 (InGaZn2) 3.37 1.66 1.84 1.83 1.79 0.18", "O 130 (InGaZn2) 3.45 -1.31 1.00 -0.95 1.08 0.99", "O 100 (GaZn2) 3.55 2.62 4.49 4.17 4.64 0.20", "O 74 (In2Ga2) 3.56 1.35 -3.48 -3.40 -3.49 0.56", "Ga 30 (5 O) 3.66 19.4 -17.0 -17.1 -17.5 0.90", "Zn 65 (4 O) 3.69 17.6 10.6 10.8 10.8 0.93", "O 86 (InGa2Zn) 3.75 -3.03 -4.35 -4.22 -4.47 0.31", "In 22 (6 O) 3.95 -187 314 309 332 0.18", "O 154 (Ga2Zn, was GaZn3) 3.95 2.15 4.10 3.85 4.26 0.78", "Ga 35 (5 O, was 6 O) 3.97 13.1 14.1 14.2 14.6 0.35"]}, "run_times": ["r²SCAN ground state, with core levels and field gradients, in VASP, 2 runs (167 to 168 atoms): 541 to 577 s each on 16 vCPUs (AMD EPYC, Intel Xeon).", "LAK ground state, with core levels and field gradients, in VASP (167 atoms): 1,223 s on 16 vCPUs (AMD EPYC).", "HSE06 ground state, with core levels and field gradients, in VASP (167 atoms): 2,022 s on 16 vCPUs (Intel Xeon)."]}